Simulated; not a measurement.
{"formula": "VO2", "space_group": "C2/m", "property": "a calculation that gave no result", "of": {"calculation": "magnetocrystalline anisotropy", "settings": {"functional": "r2SCAN", "self-consistent": false}}, "method": {"name": "magnetocrystalline anisotropy, for the crystal as relaxed in r²SCAN+U (U = 1 eV on V)", "program": "dft"}, "notes": ["The remaining notes are on the crystal's structure and ground state.", "A crystal with this formula and space group has been made, but this one began from another, predicted structure, and needn't have the same arrangement of atoms.", "r²SCAN+U can choose the wrong magnetic order, or give one to a crystal that really has none.", "A U can give moments to a compound with one d electron that really has none, as it does the metal SrVO₃, and VO₂, whose ions really pair."], "caution": "The crystal's structure or ground state is in some doubt; see the notes after the results.", "structure": {"cell": {"a": 10.151, "b": 3.831, "c": 3.633, "beta": 109.94}, "sites": [["V", "4i", 0.1346, 0, 0.3434], ["O", "4i", 0.0869, 0, 0.8354], ["O", "4i", 0.3286, 0, 0.5717]], "relaxed_in": "r²SCAN+U (U = 1 eV on V)", "starting_structure": "a calculated one from the Alexandria database"}, "ground_state": {"method": "r²SCAN+U", "program": "dft", "energy_above_hull_meV_per_atom": 18, "magnetic_order": "ferromagnetic"}, "notes_on_the_results": {"notes": ["The anisotropy is not settled, since second variation couldn't be solved, and self-consistent runs alone aren't made for an order of so low a symmetry. The finest k-mesh has 243 points, with a smearing of 0.05 eV.", "The remaining notes are on the crystal's structure and ground state.", "The crystal lies 18 meV per atom above another structure of this formula, one from our own calculations in space group P2_1/c.", "Another structure of this formula, a measured one (COD 3000344) in space group P2_1/c, lies 9 meV per atom below the crystal.", "The gap depends on the magnetic order: on the k-points of the final runs in r²SCAN+U, an order with opposed spins at +10.1 meV per V has a gap about 0.5 eV wider than the given order's."]}, "run_times": {"this_calculation": ["r²SCAN single point with force-theorem magnetic anisotropy, stopped by an error (6 atoms, 243 k-points, spin-polarised): 9 s on 16 vCPUs (AMD EPYC).", "r²SCAN single point (6 atoms, 243 k-points, spin-polarised): 18 s on 4 vCPUs (AMD EPYC).", "pymatgen, Ewald sums of magnetic dipoles: 1 s on 4 vCPUs (AMD EPYC).", "Together these used 3.7 vCPU-minutes."]}}